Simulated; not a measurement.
{"formula": "Ni4AuAl5", "space_group": "P4/mmm", "property": "plasma frequency and Fermi velocity", "method": {"name": "r²SCAN", "program": "The DFT code and BoltzTraP2 26.3.1", "known_error": "In our tests on 28 metals, its plasma frequencies missed the measured ones by 13% in the median and were mostly too high, most of all in the magnets Fe and FeSn, at 1.7 and 2.6 times the measured."}, "notes": ["BoltzTraP2 interpolated the bands from 2686 irreducible k-points. The sums over the Fermi surface are at 300 K, without spin–orbit coupling. The plasma frequency is Drude's, unscreened. All electrons are taken to have one mean free path λ, which isn't calculated. Correlations that make electrons heavier are left out."], "values": {"plasma_frequency_eV": 6.58, "rms_fermi_velocity_1e5_m_per_s": 7.97, "resistivity_times_mean_free_path_1e-16_ohm_m2": 9.31, "lowest_plasma_frequency_eV": 5.79, "highest_plasma_frequency_eV": 6.94, "resistivity_times_mean_free_path_along_best_axis_1e-16_ohm_m2": 8.44, "resistivity_times_mean_free_path_along_worst_axis_1e-16_ohm_m2": 11.7}, "structure": {"cell": {"a": 2.888, "c": 15.096}, "sites": [["Ni", "2g", 0, 0, 0.2177], ["Ni", "2g", 0, 0, 0.4067], ["Au", "1a", 0, 0, 0], ["Al", "1d", 0.5, 0.5, 0.5], ["Al", "2h", 0.5, 0.5, 0.1254], ["Al", "2h", 0.5, 0.5, 0.3127]], "relaxed_in": "r²SCAN", "starting_structure": "a calculated one from the Alexandria database"}, "ground_state": {"method": "r²SCAN", "program": "dft", "energy_above_hull_meV_per_atom": 30, "magnetic_order": "none"}, "notes_on_the_results": {"notes": ["The plasma frequency is 6.94 eV in the ab plane and 5.79 along c, with a root mean square of 6.58. On their own k-mesh, these sums have 0.33 states per eV and atom at the Fermi level.", "The resistivity times λ is 8.44 × 10⁻¹⁶ Ω m² in the ab plane and 11.7 along c, with a harmonic mean of 9.31."]}, "run_times": {"this_property": ["r²SCAN single point with band energies (10 atoms, 392 k-points, bands at 77 k-points): 19 s on 4 vCPUs (AMD EPYC).", "r²SCAN single point with band energies, 9 runs (10 atoms, 392 k-points): from 10 s (bands at 162 k-points) to 27 s (bands at 1,343 k-points) on 16 vCPUs (AMD EPYC), summing to 2.4 min.", "BoltzTraP2, band interpolation and Boltzmann transport, 5 runs (10 atoms, 6 bands): from 10 s (77 irreducible k-points) to 72 s (2,686 irreducible k-points) on 4 vCPUs (AMD EPYC), summing to 2.0 min.", "Together these used 47 vCPU-minutes."]}}